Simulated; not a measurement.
{"formula": "La2CoNiC", "space_group": "P4/mmm", "property": "electric field gradients and quadrupole couplings", "method": {"name": "r²SCAN", "program": "our DFT code", "known_error": "In our tests on 74 crystals, none a known magnet or with a U, 83 quadrupole couplings lay typically 10% from the measured ones, but small ones can be far off, and in four salts with nearly degenerate d orbitals Fe's Mössbauer splittings were mostly 1.6 to 3 times too large."}, "notes": ["The gradients are for atoms at rest. Vzz is the tensor's principal value of largest size. A coupling is the size of eQVzz/h, for the isotope's tabulated quadrupole moment Q (Stone, IAEA, INDC(NDS)-0833, 2021).", "The gradient at Ni is less sure than the known error says. In our repeats of gradients over 0.3 × 10²¹ V/m² that passed our other checks, our DFT code's and VASP's sizes differed by over a quarter at 17 of 48 sites of Ni and 12 of 44 of Ir, against 4% of all others.", "The gradients are those of the magnetic state, whose order, uneven filling of the orbitals or slight distortion can give a site a gradient or an asymmetry that the structure's symmetry forbids. Where it makes a site's atoms differ, the largest is given. An NQR line leaves out the hyperfine field of that order, which would split it.", "The remaining notes are on the crystal's structure and ground state.", "r²SCAN puts the magnetic metals Cr, Fe and Co too low in energy beside many of their compounds, so one that has been made can seem unstable, most of all where that element is among its competing phases.", "r²SCAN can give a metal moments that are too large, or that the real one lacks, and can choose the wrong order."], "caution": "Some of these results are doubtful; see the notes after them.", "structure": {"cell": {"a": 5.271, "c": 3.6}, "sites": [["La", "2e", 0, 0.5, 0.5], ["Co", "1a", 0, 0, 0], ["Ni", "1c", 0.5, 0.5, 0], ["C", "1b", 0, 0, 0.5]], "relaxed_in": "r²SCAN", "starting_structure": "a calculated one from the Alexandria database"}, "values": {"sites": {"La": {"Vzz_1e21_V_per_m2": -32.7, "asymmetry": 0.15, "isotope": "139La", "quadrupole_coupling_size_MHz": 163, "highest_NQR_line_MHz": 34.8}, "Co": {"Vzz_1e21_V_per_m2": -9.58, "asymmetry": 0.0, "Vzz_axis": "along c (towards a neighbouring C)", "isotope": "59Co", "quadrupole_coupling_size_MHz": 97.2, "highest_NQR_line_MHz": 20.8}, "Ni": {"Vzz_1e21_V_per_m2": 1.17, "asymmetry": 0.0, "isotope": "61Ni", "quadrupole_coupling_size_MHz": 4.6, "highest_NQR_line_MHz": 2.3}, "C": {"Vzz_1e21_V_per_m2": -2.84, "asymmetry": 0.0}}}, "ground_state": {"method": "r²SCAN", "program": "our DFT code", "energy_above_hull_meV_per_atom": 98, "magnetic_order": "antiferromagnetic"}, "notes_on_the_results": {"notes": ["By Löwdin's projections, Co's d orbitals hold 7.70 electrons, and dxy + dx²−y² − (dxz + dyz)/2 − dz² is +0.54, with z along the axis of Vzz. These counts move charge from anions to cations, so they compare only between sites with like neighbours, and to about 0.03 electron. A positive imbalance makes Vzz more positive, but uneven p orbitals, which aren't counted, often outweigh it.", "At La, Ni and C, a coarser mesh of k-points may change the gradient by up to a quarter, or by 0.04 × 10²¹ V/m² where it is small."]}, "run_times": {"this_property": ["Our DFT code, r²SCAN single point with electric field gradients, 2 runs (10 atoms, spin-polarised): 27 s (864 k-points) and 38 s (1,936 k-points) on 16 vCPUs (AMD EPYC).", "Our DFT code, r²SCAN single point (10 atoms, 490 k-points, spin-polarised): 18 s on 16 vCPUs (AMD EPYC).", "Together these used 22 vCPU-minutes."]}}